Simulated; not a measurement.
{"formula": "LaFeNiSi2", "space_group": "I-4m2", "property": "Bader charges", "method": {"name": "r²SCAN, with Bader's analysis of the density", "program": "our DFT code", "known_error": "In our tests on over 100 crystals, our DFT code's and VASP's mean charges of an element differed by 0.01 e in the median, and by about 0.3 e at most, in perchlorates, where our DFT code's match a calculation with all the electrons."}, "notes": ["A Bader charge is not an oxidation state: in a salt it's usually smaller, and in an alloy it also counts how the atoms share the space.", "Our own script averages the atoms' charges, and gives any maximum of the density on a bond between two like atoms of a non-metal or metalloid to those atoms.", "Electrons between the atoms, as in an electride, count as an atom's unless the density has a maximum there.", "The remaining notes are on the crystal's structure and ground state.", "r²SCAN puts the magnetic metals Cr, Fe and Co too low in energy beside many of their compounds, so one that has been made can seem unstable, most of all where that element is among its competing phases.", "r²SCAN can give a metal moments that are too large, or that the real one lacks, and can choose the wrong order."], "structure": {"cell": {"a": 4.114, "c": 9.845}, "sites": [["La", "2a", 0, 0, 0], ["Fe", "2c", 0, 0.5, 0.25], ["Ni", "2d", 0, 0.5, 0.75], ["Si", "4e", 0, 0, 0.3641]], "relaxed_in": "r²SCAN", "starting_structure": "a calculated one from the Alexandria database"}, "values": {"mean_charges_e": {"La": 1.52, "Fe": -0.1, "Ni": -0.52, "Si": -0.45}, "mean_basin_volumes_Å3": {"La": 20.2, "Fe": 13.7, "Ni": 14.4, "Si": 17.5}}, "ground_state": {"method": "r²SCAN", "program": "our DFT code", "energy_above_hull_meV_per_atom": 34, "magnetic_order": "antiferromagnetic"}, "run_times": {"this_property": ["Our DFT code, r²SCAN single point with Bader charges (10 atoms, 576 k-points, spin-polarised): 53 s on 16 vCPUs (AMD EPYC)."]}}